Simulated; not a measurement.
{"formula": "ZnTe", "space_group": "F-43m", "property": "the gap in a hybrid that is tuned to an exact condition in this crystal", "method": {"name": "an optimally tuned hybrid, starting from the crystal as relaxed in r²SCAN+rVV10", "program": "Our DFT code; Quantum ESPRESSO 7.5 and the patched development version 8.0dev_s227 for the tuning; Wannier90 4.0.3", "run_in": "an optimally tuned hybrid with spin–orbit coupling", "in_general": "It is a PBE-based variant of Wing et al.'s hybrid (arXiv:2012.03278). Exact exchange has a share 1/ε∞ at long range. At short range it is tuned until removing an electron from a valence Wannier function costs its level's depth. Elements beyond Ni bring spin–orbit coupling. On 16 simple solids' measured cells, ours missed measured gaps by 0.13 eV on average, 0.4 at worst, allowing for omitted zero-point motion. Quantum ESPRESSO gives the energies, Wannier90 the function, pydefect the images' term and our DFT code the bands. Our own scripts find the share and the function's level and spread, and take spin–orbit coupling and off-mesh edges from a simpler hybrid.", "caveats": ["With r²SCAN's permittivity in place of a hybrid's, this version's gaps lay 0.1 eV under the published method's on average in 16 solids, and 0.3 eV under at most."]}, "notes": ["The crystal as relaxed in r²SCAN+rVV10 was calculated, with no atom moved, in a hybrid based on PBE whose share of exact exchange changes smoothly with the distance between electrons, from one value to another, and is half-way at 1.3 Å. That distance, set by a range parameter of 0.2 per bohr, is held fixed. Quantum ESPRESSO and Wannier90 tuned the share, and our DFT code gave the bands.", "The share at short range was tuned on a Wannier function of the topmost isolated valence bands (3 per formula unit), the one whose mean level was highest in a first trial. Its centre is at Te, and its spread is 3.74 Å²."], "structure": {"cell": {"a": 6.082}, "sites": [["Zn", "4a", 0, 0, 0], ["Te", "4c", 0.25, 0.25, 0.25]], "relaxed_in": "r²SCAN+rVV10", "starting_structure": "a measured one from the Crystallography Open Database"}, "values": {"band_gap_by_the_optimally_tuned_hybrid_in_eV": 2.35, "excess_of_the_least_direct_gap_over_the_band_gap_by_the_optimally_tuned_hybrid_in_eV": 0, "tuned_share_of_exact_exchange_at_short_range_in_%": 31.1, "spread_of_the_Wannier_function_that_it's_tuned_on_in_Å²": 3.74}, "notes_on_the_results": {"notes": ["At long range the share is 12.8%, the inverse of the electronic permittivity, which by perturbation theory in r²SCAN is 7.83.", "In exact theory, taking an electron out of the highest filled level costs just that level's depth. A solid's bands are too spread out to show whether a hybrid obeys this, so it is asked of the function. In a cell of 26 atoms, with 0.29 eV added for the hole's periodic images, taking the electron out cost 0.08 eV more than the depth at a share of 25%, and 0.01 eV more than the depth at a share of 30%. A straight line through those gives the tuned share, 31.1%. An error of a tenth in the images' term would move that by 2.3 points.", "Band gap in the tuned hybrid, with spin–orbit coupling: 2.35 eV, direct, at Γ. Without the coupling the band gap is 2.67 eV."]}, "run_times": {"this_calculation": ["Our DFT code, r²SCAN DFPT permittivity and Born charges with their ground state (2 atoms, 7×7×7 k-mesh, 8×8×8 k-mesh for the field's response in a reduced basis): 26 s on 4 vCPUs (Intel Xeon).", "pydefect, image-charge correction: 2 s on 4 vCPUs (AMD EPYC).", "Our DFT code, PBE-based global hybrid single point with band energies (2 atoms, 6×6×6 k-mesh, bands at 3 k-points): 7 s on 16 vCPUs (Intel Xeon).", "Our DFT code, range-separated hybrid single point (2 atoms, 6×6×6 k-mesh): 4 s on 16 vCPUs (Intel Xeon).", "Our DFT code, r²SCAN+SOC single point with band energies (2 atoms, 5×5×5 k-mesh, with a search for the band edges over many further k-points): 6 s on 4 vCPUs (Intel Xeon).", "Our DFT code, PBE-based global hybrid+SOC single point (2 atoms, 6×6×6 k-mesh): 12 s on 16 vCPUs (AMD EPYC)."]}}